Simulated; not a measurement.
{"formula": "Mg2GeO4", "space_group": "Pnma", "property": "doping limits", "method": {"name": "r²SCAN supercells of the charged native defects, at one k-point, corrected for their size, and set against HSE06's band edges", "program": "VASP 6.6.1, with our DFT code for the band edges and the permittivity, and pydefect 0.10.1 for the correction", "known_error": "Where two crystals' limits differed by 0.75 eV or more, the one with the lower value had reached the higher measured carrier density in 26 of 26 p-type pairs, mostly against three oxides, and 36 of 47 n-type ones, and in wide gaps the limits can be too hopeful by 0.7 eV or more."}, "notes": ["The limits are from vacancies of Mg, Ge and O; the vacancy of a whole GeO₄ ion; interstitial Mg, Ge and O; the antisites O on Mg, O on Ge, Mg on O, Ge on O, Ge on Mg and Mg on Ge. Net charges are in brackets, with any spin. With its electrons paired, each is taken at its usual charges, or, if it has none, at growing charges of both signs, up to one that is too great for it, and beyond 4 only as far as its ions' full charges lead. Unpaired electrons are tried where one of those states has a level for them. A listed state needn't be the defect's stable one anywhere in the gap, and at a high charge may include carriers that the host traps beside it. No molecular ion was calculated as an interstitial. The supercell has 112 atoms, and its images lie 11.5 Å apart. There, at one mean-value k-point, away from Γ, VASP relaxed 127 defect structures with PBEsol, and then, with r²SCAN, each defect's best at each charge that it held. A relaxation stops, often at its first step in the second functional, once it is predicted to gain under 4 meV more in the first or 8 meV in the second, and that gain is counted. One that runs out of steps may have up to 50 meV left. The size correction (after Kumagai and Oba) uses a static permittivity of 7.4 to 7.7 by axis.", "A limit is the Fermi level at which the first of these native defects costs nothing, and says nothing of whether a dopant dissolves or is shallow.", "The remaining notes are on the crystal's structure and ground state.", "A real form can lie above another if it is made at high pressure or temperature. DFT can also misrank two forms, as r²SCAN puts rutile above anatase, and hcp Co above bcc.", "The gap in r²SCAN is typically 20 to 30% too narrow, by our tests."], "caution": "Some of these results are doubtful; see the notes after them.", "structure": {"cell": {"a": 10.292, "b": 6.023, "c": 4.913}, "sites": [["Mg", "4a", 0, 0, 0], ["Mg", "4c", 0.2243, 0.25, 0.4928], ["Ge", "4c", 0.4053, 0.25, 0.9356], ["O", "4c", 0.06, 0.25, 0.7292], ["O", "4c", 0.4082, 0.25, 0.2883], ["O", "8d", 0.1647, 0.521, 0.2661]], "relaxed_in": "r²SCAN", "starting_structure": "a calculated one from the Materials Project"}, "values": {"host_band_gap_eV": 5.47, "p_type_limit_above_valence_band_eV": 1.7, "n_type_limit_below_conduction_band_eV": 0.45, "growth_for_these_limits": "the best for each doping", "are_only_lower_bounds": true}, "ground_state": {"method": "r²SCAN", "program": "our DFT code", "energy_above_hull_meV_per_atom": 18, "magnetic_order": "none"}, "notes_on_the_results": {"notes": ["Aligned by the mean electrostatic potential, HSE06's valence-band top lies 0.85 eV below r²SCAN's, and its conduction-band bottom 0.27 eV above r²SCAN's, whose gap is 4.35 eV with the supercell's settings. The chemical potentials are bounded by the crystal's competing phases, calculated in our DFT code with r²SCAN at 0 K, and by O₂ at 1000 K and 1 bar, with free energies from CODATA and the NIST-JANAF tables. Any lower form of its own formula is ignored.", "p-type limit: 1.70 eV, counted from the valence-band top into the gap. With the Fermi level there, Ge on Mg (2+) costs nothing. This is in the growth that favours p-type doping most, with chemical potentials, counted from the elements at 0 K, of −4.99 eV for Mg, −3.46 eV for Ge and −1.10 eV for O, in equilibrium with O₂ gas at 1000 K and 1 bar, solid MgGeO₃ from the Materials Project and solid Mg₁₄Ge₅O₂₄ from the Materials Project.", "In that growth, with the Fermi level at the valence-band top, the formation energies, in the order in which the donors would pin it, are −3.39 eV for Ge on Mg (2+), −2.05 eV for interstitial Mg (2+), −1.78 eV for the O vacancy (2+), −2.46 eV for interstitial Ge (4+), −2.35 eV for Mg on O (4+), −1.28 eV for the GeO₄ vacancy (4+), −0.73 eV for interstitial Ge (3+, spin 1/2), −0.89 eV for Ge on O (4+), 0.11 eV for Mg on O (3+, spin 1/2), 0.24 eV for Ge on O (6+), 0.39 eV for Ge on O (5+, spin 1/2), 1.13 eV for the GeO₄ vacancy (3+, spin 1/2), 1.27 eV for Ge on O (3+, spin 1/2), 0.53 eV for Ge on Mg (+, spin 1/2), 1.19 eV for interstitial Ge (2+), 1.26 eV for Mg on O (2+), 3.52 eV for Ge on O (2+), 4.96 eV for O on Mg (2+, spin 1), 5.50 eV for O on Mg (+, spin 1/2) and 5.90 eV for O on Ge (+, spin 1/2). Where a defect costs more at a greater charge, by these energies it never takes that charge with the Fermi level in the gap. Ge on Mg (2+) has 6 O at 1.89 to 2.01 Å, where Mg had 6 O at 2.05 to 2.24 Å.", "n-type limit: 0.45 eV, counted from the conduction-band bottom into the gap. With the Fermi level there, the Mg vacancy (2−) costs nothing. This is in the growth that favours n-type doping most, with chemical potentials, counted from the elements at 0 K, of −3.26 eV for Mg, 0.00 eV for Ge and −2.83 eV for O, in equilibrium with elemental Ge, solid MgGeO₃ from the Materials Project and solid Mg₁₄Ge₅O₂₄ from the Materials Project.", "In that growth, with the Fermi level at the conduction-band bottom, the formation energies, in the order in which the acceptors would pin it, are −0.91 eV for the Mg vacancy (2−), 0.02 eV for Mg on Ge (2−), 1.65 eV for O on Mg (4−), 1.94 eV for the Ge vacancy (4−), 1.24 eV for interstitial O (2−), 2.85 eV for O on Mg (3−, spin 1/2), 3.01 eV for the Ge vacancy (3−, spin 1/2), 5.64 eV for O on Ge (4−), 5.97 eV for O on Ge (3−, spin 1/2), 4.09 eV for O on Mg (2−), 8.92 eV for Mg on O (4−), 2.50 eV for the Mg vacancy (−, spin 1/2), 8.13 eV for Mg on O (3−, spin 1/2), 5.42 eV for Ge on O (2−), 2.93 eV for Mg on Ge (−, spin 1/2), 6.05 eV for Mg on O (2−), 3.06 eV for interstitial O (−, spin 1/2), 8.32 eV for O on Ge (2−), 5.56 eV for Ge on O (−, spin 1/2), 6.33 eV for Mg on O (−, spin 1/2), 6.82 eV for O on Mg (−, spin 1/2) and 9.90 eV for O on Ge (−, spin 1/2). Where a defect costs more at a greater charge, by these energies it never takes that charge with the Fermi level in the gap. Around the Mg vacancy (2−), its 6 nearest O (at first 2.06 to 2.14 Å away) move about 0.2 Å outwards.", "HSE06 often falls short in a gap this wide. DD-RSH-CAM, a hybrid whose exact exchange follows the crystal's screening in r²SCAN, puts the band edges 7.6 eV apart, by our DFT code and without spin–orbit coupling. In oxides that is often 0.5 eV or more too wide. With its edges in place of HSE06's, the same defects would give a p-type limit of 3.26 eV and an n-type limit of 1.04 eV. That can't be trusted across so large a difference, but the limits from HSE06 are probably too hopeful.", "O on Mg (4+), O on Mg (3+) and O on Ge (2+) are left out, since each doesn't hold that charge here, and takes electrons from the valence band or from distant atoms. O on Ge (6−), O on Ge (5−), Ge on O (4−) and Ge on O (3−) are left out, since each doesn't hold that charge here, and gives electrons to the conduction band or to distant atoms. Whether a defect holds a charge was tested only in PBEsol or r²SCAN, so a state that is left out might be held with the Fermi level between r²SCAN's band edge and HSE06's.", "The remaining notes are on the crystal's structure and ground state.", "The crystal lies 18 meV per atom above another structure of this formula, a measured one (COD 9010486) in space group Fd-3m."]}, "run_times": {"this_property": ["Our DFT code, r²SCAN single point (28 atoms, 36 k-points): 12 s on 4 vCPUs (AMD EPYC).", "Our DFT code, HSE06 single point (28 atoms, 16 k-points): 42 s on 16 vCPUs (AMD EPYC).", "Our DFT code, r²SCAN single point with band energies (28 atoms, 64 k-points, bands at 4 k-points): 22 s on 4 vCPUs (AMD EPYC).", "Our DFT code, r²SCAN DFPT Γ-point phonons, permittivity and Born charges with their ground state (28 atoms, 36 k-points, further k-points of its own for the field's response): 74 s on 16 vCPUs (AMD EPYC).", "pydefect, finite-size charge corrections, 170 runs: 1 to 3 s each on 4 vCPUs, summing to 6.5 min.", "Our DFT code, r²SCAN DFPT permittivity and Born charges with their ground state (28 atoms, 36 k-points, further k-points of its own for the field's response): 15 s on 16 vCPUs (AMD EPYC).", "Our DFT code, RPA@r²SCAN dielectric matrix at one q-point with its ground state (28 atoms, 2 k-points, 1,271 empty bands, 150 eV screening cutoff): 37 s on 16 vCPUs (AMD EPYC).", "Our DFT code, DD-RSH-CAM single point (28 atoms, 16 k-points): 63 s on 16 vCPUs (AMD EPYC).", "Its runs, timed or not, include those on the perfect crystal, and any on an element, but not those behind its hull of competing phases."]}}